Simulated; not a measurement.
{"step": "HfCl4* + SiI3* → HfCl3* + SiClI3*", "face": "HfSi(210)", "about": "Part of a network of reactions for the thermal atomic layer deposition of HfSi on itself. The slab was cut from the crystal at rev-vdW-DF2's lattice (a = 6.878, b = 3.778, c = 5.234 Å), and is 6.0 Å thick, with its lowest 42% of atoms held and Si outermost. In rev-vdW-DF2 it had the lowest surface energy of 39 endings of 9 low-index faces that aren't polar, each in its smallest cell, at chemical potentials midway between those of the film's equilibria with its two neighbouring solids. In rev-vdW-DF2's tests of this slab with Cl, CO and an adatom, a finer k-mesh than the energies' moved an energy of adsorption by up to 0.004 eV (0.2%), a wider cell (where the site was the same) by 0.009 eV (0.5%), and more held layers by 0.07 eV (4.1%), where the percentages are of those energies' mean size.", "method": "Plane-wave PAW DFT in our DFT code. rev-vdW-DF2 made the structures and vibrations, from starts that learned potentials proposed, and r²SCAN+rVV10, optB88-vdW and RPBE are single points on those structures. optB88-vdW is close kin to rev-vdW-DF2, so their agreement shows little, and RPBE has no dispersion, so it binds large fragments too weakly. A star marks what is adsorbed. Each fragment is alone in its cell on a clean face, where a film that grows is crowded and rough. Energies are electronic, with no zero-point energy unless they say so. The slab is Hf24Si24, with its lowest 20 atoms held, in a cell of 1.07 nm² by 25 Å, with a dipole correction. Its k-mesh is 2×2 shifted for structures and 3×3 for energies, which are extrapolated from a Gaussian smearing of 0.2 eV. Each energy had a search for lower electronic states. rev-vdW-DF2's also tested for a magnet, and the other methods have spin only where it found one. Wavenumbers are with the slab held still, so by the reduced mass the stretch of a bond to one of its atoms is too low, by up to about half where that atom is much the lighter. Reactants and products are each at their lowest found, and apart, from runs that aren't among those timed here. For a metal complex that any cycle doses, a whole silane, H2, O2, O3 and N2O, that is only among the forms in which it lands from the gas. Atoms count as bonded within 1.22 times the sum of their covalent radii plus 0.1 Å, and hollows of different stacking aren't told apart.", "search": "The learned potential PET-MAD began 36 scans and 80 guesses with the bonds half made, and refined the lowest, which it also tried at 24 other places. Another learned potential climbed from 32 copies of the lowest tops. DFT tried 2 of the lowest paths, and a lower one may exist. Moves between sites and conformers are taken to be faster than the step. One calculator jumped between all these structures, which is the likely cause of any warning on its trajectory's energy.", "known_errors": ["Against 15 barriers of small molecules on Ru, Rh, Ir and NiAl, derived from measurements (three are those of functionals that match molecular beams, one of them RPBE), the mean absolute error was 0.41 eV (46% of the mean size) in rev-vdW-DF2, 0.50 (55%) in r²SCAN+rVV10, 0.35 (39%) in optB88-vdW and 0.16 (18%) in RPBE. On average rev-vdW-DF2 put the 7 from the gas 0.56 eV (77%) too low, the 5 splittings on the surface 0.29 eV (31%) too low and the 3 recombinations 0.28 eV (22%) too high. In rev-vdW-DF2, 29 differences between them of over 0.2 eV (0.87 on average) were 58% off, and 86% had the right sign. So rev-vdW-DF2 missed our pass mark (0.2 eV and 25%, with differences under 50% off and 85% right in sign). RPBE met it. Trends between faces are barely tested. No measured case had a halogen, a precursor or a large ligand, or was on Mo or a silicide.", "In all 26 whole reactions that were checked against tabulated enthalpies (of metal halides, carbonyls and RuO₄), all four methods put the way from the gaseous precursor to the film too far uphill, by a mean 1.6 to 1.9 eV a molecule (47% to 57% of the mean size). Their spread doesn't show this error, and how it's shared among the steps is unknown.", "A random 162 steps were searched again on PET-MAD alone, about three times as hard and from another seed. In rev-vdW-DF2 its top was over 0.1 eV lower (about 14% of a typical barrier) in 24, and that much higher in 11. Only 10 of the lower ones were converged saddles that lead to the products, and those were at most 0.5 eV lower.", "As a test of the program alone, VASP made r²SCAN+rVV10 single points on the same structures for 1099 steps of smaller fragments without spin. Its barriers differed from our DFT code's by a mean 0.004 eV (0.6% of their mean size), and by at most 0.03."], "outcome": "The top is a saddle that was converged on DFT's forces, with a negative curvature along its mode. DFT relaxations from its two sides gave the structures before and after it. Those could stop at 0.05 eV/Å, so either may be a shelf and no true minimum.", "top_above_the_reactants_eV": {"rev-vdW-DF2": 1.73, "r²SCAN+rVV10": 1.79, "optB88-vdW": 1.85, "RPBE": 2.0, "range": "0.27 eV, 15% of their mean size (0.12 eV without RPBE)"}, "reaction_energy_eV": {"rev-vdW-DF2": 0.72, "r²SCAN+rVV10": 0.82, "optB88-vdW": 0.82, "RPBE": 0.92, "range": "0.20 eV, 24% of their mean size (0.10 eV without RPBE)", "signs": "agree"}, "rates": {"about": "By transition-state theory, at kT/h over the highest in free energy of the top and the two sides, with no tunnelling, diffusion or count of equivalent paths. Where two fragments meet, a constant is per site, and is to be multiplied by both coverages. The adsorbate's atoms vibrate harmonically on a rigid slab, with imaginary modes and those under 50 cm⁻¹ raised to that, which understates the entropy of what is loosely bound.", "°C": [200, 300, 400], "forward": {"rev-vdW-DF2_zero_point_change_to_the_top_eV": 0.0, "rev-vdW-DF2_prefactor_over_the_top_at_300_°C_per_s": "2.8e+12", "log10_rate_constant_per_s": {"rev-vdW-DF2": [-5.9, -2.7, -0.5], "r²SCAN+rVV10": [-6.6, -3.3, -0.9], "optB88-vdW": [-7.2, -3.8, -1.4], "RPBE": [-8.8, -5.1, -2.5], "range": [2.9, 2.4, 2.0], "range_without_RPBE": [1.3, 1.1, 0.9]}}, "backward": {"rev-vdW-DF2_zero_point_change_to_the_top_eV": 0.01, "rev-vdW-DF2_prefactor_over_the_top_at_300_°C_per_s": "7.6e+11", "log10_rate_constant_per_s": {"rev-vdW-DF2": [1.0, 2.9, 4.2], "r²SCAN+rVV10": [1.5, 3.3, 4.5], "optB88-vdW": [0.8, 2.7, 4.1], "RPBE": [0.3, 2.3, 3.7], "range": [1.2, 1.0, 0.8], "range_without_RPBE": [0.7, 0.6, 0.4]}}}, "in_rev-vdW-DF2": {"apart": {"HfCl4*": "Hf to 3 Hf and 2 Si; Cl to 1 Hf (×3)", "SiI3*": "I to 1 Hf (×3); Si to 1 Si", "HfCl3*": "Hf to 3 Hf and 2 Si; Cl to 1 Hf (×2)", "SiClI3*": "Cl to 2 Hf; Si to 1 Si; I to 2 Hf (×2); I to 1 Hf"}, "along_the_path": {"before": {"eV_against_the_top_on_the_structures_mesh": -0.43, "parting_Hf1–Cl3_Å": 2.52, "forming_Cl3–Si7_Å": 2.83, "bonded": "Hf to 3 Hf and 2 Si; Cl to 1 Hf (×3); Si to 1 Si; I to 2 Hf (×2)"}, "top": {"eV_against_the_top_on_the_structures_mesh": 0.0, "parting_Hf1–Cl3_Å": 3.76, "forming_Cl3–Si7_Å": 2.3, "bonded": "Hf to 3 Hf and 2 Si; Cl to 1 Hf (×3); Si to 1 Si; I to 2 Hf (×2)"}, "after": {"eV_against_the_top_on_the_structures_mesh": -0.09, "parting_Hf1–Cl3_Å": 4.58, "forming_Cl3–Si7_Å": 2.47, "bonded": "Hf to 3 Hf and 2 Si; Cl to 2 Hf; Cl to 1 Hf (×2); Si to 1 Si; I to 2 Hf (×2)"}}, "at_the_top": {"bonds_to_the_slab_Å": {"Hf1–Si(s)": [2.68, 2.71], "Hf1–Hf(s)": [3.39, 3.45, 3.59], "Cl3–Hf(s)": [2.83], "Cl4–Hf(s)": [2.62], "Cl5–Hf(s)": [2.59], "Si7–Si(s)": [2.49], "I8–Hf(s)": [3.06, 3.11], "I9–Hf(s)": [3.14, 3.23]}, "own_bonds_Å": {"Hf1–Cl2": 2.34, "Hf1–Cl4": 2.45, "Hf1–Cl5": 2.48, "Cl3–Si7": 2.3, "I6–Si7": 2.55, "Si7–I8": 3.06, "Si7–I9": 2.74}, "bader_charge_e": -1.1, "bader_charges_e": {"Hf1": 1.84, "Cl2": -0.6, "Cl3": -0.72, "Cl4": -0.66, "Cl5": -0.68, "I6": -0.36, "Si7": 0.92, "I8": -0.45, "I9": -0.4}, "work_function_eV": {"clean": 4.4, "with_it": 4.9}, "d_band_centre_of_the_bonded_atoms_when_clean_eV": 1.43, "largest_move_of_a_slab_atom_Å": 0.25, "wavenumbers_cm-1": "35i 27 31 39 41 51 57 69 71 79 80 83 87 95 109 120 125 126 154 180 204 213 264 270 288 331 347", "structure_Å": "Hf1 0.00 0.00 1.73; Cl2 -1.68 -0.55 3.26; Cl3 3.39 1.63 1.90; Cl4 1.88 -1.48 2.29; Cl5 -0.17 2.43 2.24; I6 2.52 3.67 4.80; Si7 2.72 3.81 2.27; I8 1.53 6.62 2.01; I9 5.16 5.04 2.08; Si(s) 0.25 0.26 -0.93; Hf(s) -2.46 0.28 -0.87; Hf(s) -0.42 2.74 -0.32; Hf(s) 1.99 -1.84 -0.31; Si(s) -0.77 -1.82 -0.12; Hf(s) 2.68 1.39 -0.83; Si(s) 1.95 4.00 -0.09; Hf(s) 0.31 6.08 -0.80; Hf(s) 3.53 6.28 -0.29; Hf(s) 6.59 4.89 -0.82"}}, "doubts": ["Some of these results are doubtful; see the notes after them."], "notes_on_the_results": {"doubts": ["SiClI3* has a pose 0.42 eV lower in rev-vdW-DF2 that counts as broken, though its Si–I distance is only 3.28 Å, so its energy depends on where a bond is taken to end."]}, "run_times": ["a search for a fragment's poses with the learned potential PET-MAD (53 atoms): 531 s on 16 vCPUs (AMD EPYC).", "a search for a step's saddles with the learned potential PET-MAD (57 atoms): 2,285 s on 16 vCPUs (AMD EPYC).", "rev-vdW-DF2 search for a saddle and its ends in our DFT code, with the learned potential PET-MAD choosing the steps, 2 runs (57 atoms): 306 to 387 s each on 16 vCPUs (AMD EPYC, Intel Xeon).", "rev-vdW-DF2 relaxation of a slab in our DFT code (48 atoms): 69 s on 16 vCPUs (Intel Xeon).", "rev-vdW-DF2 single point on a slab in our DFT code, with a search for lower electronic states, 3 runs (48 to 57 atoms): 46 to 246 s each on 16 vCPUs (AMD EPYC).", "r²SCAN+rVV10 single point on a slab in our DFT code, with a search for lower electronic states, 2 runs (48 to 57 atoms): 94 to 153 s each on 16 vCPUs (AMD EPYC).", "optB88-vdW single point on a slab in our DFT code, with a search for lower electronic states, 2 runs (48 to 57 atoms): 55 to 58 s each on 16 vCPUs (AMD EPYC, Intel Xeon).", "RPBE single point on a slab in our DFT code, with a search for lower electronic states, 2 runs (48 to 57 atoms): 33 to 41 s each on 16 vCPUs (AMD EPYC).", "searches for saddles and their ends with a learned potential, and not DFT (57 atoms): 28 s on one shared H100.", "rev-vdW-DF2 force constants of an adsorbate by finite differences in our DFT code, 2 runs (57 atoms): 385 to 973 s each on 16 vCPUs (AMD EPYC, Intel Xeon)."]}